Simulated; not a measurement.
{"formula": "Zr4Rh", "space_group": "Cc", "property": "plasma frequency and Fermi velocity", "method": {"name": "r²SCAN", "program": "The DFT code and BoltzTraP2 26.3.1", "known_error": "In our tests on 28 metals, its plasma frequencies missed the measured ones by 13% in the median and were mostly too high, most of all in the magnets Fe and FeSn, at 1.7 and 2.6 times the measured."}, "notes": ["BoltzTraP2 interpolated the bands from 2147 irreducible k-points. The sums over the Fermi surface are at 300 K, without spin–orbit coupling. The plasma frequency is Drude's, unscreened. All electrons are taken to have one mean free path λ, which isn't calculated. Correlations that make electrons heavier are left out.", "The remaining notes are on the crystal's structure and ground state.", "Another structure of this formula, one from Alexandria in space group I4/m, lies 74 meV per atom below the crystal."], "structure": {"cell": {"a": 5.766, "b": 14.104, "c": 5.732, "beta": 115.49}, "sites": [["Zr", "4a", 0, 0.049, 0], ["Zr", "4a", 0.0184, 0.4425, 0.9446], ["Zr", "4a", 0.3001, 0.2517, 0.2706], ["Zr", "4a", 0.3348, 0.1573, 0.8054], ["Rh", "4a", 0.3915, 0.3552, 0.853]], "relaxed_in": "r²SCAN", "starting_structure": "a calculated one from the Alexandria database"}, "values": {"plasma_frequency_eV": 2.52, "rms_fermi_velocity_1e5_m_per_s": 2.34, "resistivity_times_mean_free_path_1e-16_ohm_m2": 19.6, "lowest_plasma_frequency_eV": 2.14, "highest_plasma_frequency_eV": 2.89, "resistivity_times_mean_free_path_along_best_axis_1e-16_ohm_m2": 15.7, "resistivity_times_mean_free_path_along_worst_axis_1e-16_ohm_m2": 26.4}, "ground_state": {"method": "r²SCAN", "program": "dft", "energy_above_hull_meV_per_atom": 93, "magnetic_order": "none"}, "notes_on_the_results": {"notes": ["The plasma frequency is 2.89 eV along [101], 2.48 along b and 2.14 along [10−1], with a root mean square of 2.52. On their own k-mesh, these sums have 0.94 states per eV and atom at the Fermi level.", "The resistivity times λ is 15.7 × 10⁻¹⁶ Ω m² at 3° from [101], 19.5 along b and 26.4 at 3° from [10−1], with a harmonic mean of 19.6."]}, "run_times": {"this_property": ["r²SCAN single point with band energies, 8 runs (10 atoms, 240 k-points): from 16 s (bands at 130 k-points) to 72 s (bands at 1,074 k-points) on 16 vCPUs, summing to 4.9 min.", "BoltzTraP2, band interpolation and Boltzmann transport, 4 runs (10 atoms, 8 bands): from 3 s (130 irreducible k-points) to 20 s (2,147 irreducible k-points) on 4 vCPUs (AMD EPYC), summing to 31 s.", "Together these used 80 vCPU-minutes."]}}